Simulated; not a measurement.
{"formula": "K2Ca(CO3)2", "space_group": "R-3m", "property": "phonon spectrum", "method": {"name": "harmonic phonons by finite displacements in r²SCAN", "program": "The DFT code for the forces and phonopy 4.13 for the interpolation, with our own scripts for the force constants and sums", "known_error": "In our tests of r²SCAN on insulators without moments, the highest optical frequency at Γ, without any longitudinal shift, was typically 1.3% from the measured one (91 crystals) and the entropy at 298 K 1.2% (62), with nine in ten within about 6 and 4%, but one soft polar mode was 30% too low."}, "notes": ["The force constants are from frozen waves at 4 distinct wavevectors, on a superlattice that is at least 10 Å across.", "The LO–TO splitting is from Born charges and ε∞ found by perturbation theory with r²SCAN.", "The optical frequencies at Γ are without the shift of the longitudinal modes.", "The sums over the modes are given whether or not the crystal survives to each temperature, and leave out anharmonicity and thermal expansion.", "An instability between the calculated wavevectors could be missed, as could a weak one to a uniform strain.", "The Debye temperature is that of a Debye spectrum with the same mean frequency, and can lie far from the usual one, which rests on the sound waves.", "The dispersion's lines are in the reciprocal axes of the conventional cell, and run from Γ up to the wave that doubles the primitive cell. A point with * is interpolated, which is least sure for the lowest branches, and can make a real mode imaginary. At ζ = 0 the longitudinal modes have their shift for that direction.", "Wavevectors q are in the reciprocal axes of the conventional cell.", "The remaining notes are on the crystal's structure and ground state.", "The gap in r²SCAN is typically 20 to 30% too narrow, by our tests."], "values": {"has_imaginary_modes": false, "highest_frequency_cm-1": 1558, "optical_frequencies_at_gamma_cm-1": [69, 69, 108, 126, 131, 156, 157, 157, 165, 165, 177, 177, 227, 227, 238, 283, 283, 292, 690, 690, 690, 690, 852, 873, 1100, 1103, 1411, 1411, 1432, 1432], "highest_longitudinal_frequency_at_gamma_cm-1": 1558, "frequencies_at_zone_boundary_cm-1": {"q = (0, 0, 3/2)": [59, 59, 65, 65, 107, 115, 123, 138, 151, 154, 154, 154, 154, 170, 170, 240, 241, 241, 278, 278, 356, 687, 687, 692, 692, 862, 873, 1101, 1102, 1415, 1415, 1427, 1427], "q = (1/2, 0, 1/2)": [61, 83, 99, 103, 118, 119, 136, 151, 152, 158, 159, 170, 182, 185, 187, 203, 230, 278, 281, 286, 311, 689, 690, 696, 698, 853, 871, 1097, 1099, 1417, 1417, 1423, 1548], "q = (0, 1/2, 1)": [78, 91, 99, 106, 109, 121, 136, 142, 154, 169, 173, 178, 182, 189, 196, 196, 216, 270, 281, 284, 300, 687, 692, 696, 697, 855, 871, 1097, 1099, 1399, 1435, 1465, 1499]}, "dispersion_cm-1": {"(ζ, 0, 0)": {"ζ = 0": [0, 0, 0, 69, 69, 108, 126, 131, 156, 157, 165, 165, 166, 177, 189, 227, 227, 238, 283, 292, 367, 690, 690, 690, 690, 852, 873, 1100, 1103, 1411, 1411, 1432, 1558], "ζ = 3/4*": [69, 75, 90, 102, 110, 120, 125, 125, 153, 158, 159, 164, 172, 174, 186, 218, 236, 239, 279, 303, 333, 688, 689, 691, 696, 856, 871, 1098, 1100, 1415, 1423, 1425, 1502], "ζ = 3/2": [78, 91, 99, 106, 109, 121, 136, 142, 154, 169, 173, 178, 182, 189, 196, 196, 216, 270, 281, 284, 300, 687, 692, 696, 697, 855, 871, 1097, 1099, 1399, 1435, 1465, 1499]}, "(ζ, ζ, 0)": {"ζ = 0": [0, 0, 0, 69, 69, 108, 126, 131, 156, 157, 165, 165, 166, 177, 189, 227, 227, 238, 283, 292, 367, 690, 690, 690, 690, 852, 873, 1100, 1103, 1411, 1411, 1432, 1558], "ζ = 1/3*": [74, 90, 100, 107, 123, 140, 145, 148, 157, 159, 167, 174, 176, 182, 184, 213, 222, 275, 278, 284, 297, 688, 693, 696, 696, 854, 871, 1096, 1098, 1415, 1434, 1447, 1512], "ζ = 1/2": [78, 91, 99, 106, 109, 121, 136, 142, 154, 169, 173, 178, 182, 189, 196, 196, 216, 270, 281, 284, 300, 687, 692, 696, 697, 855, 871, 1097, 1099, 1399, 1435, 1465, 1499]}, "(0, 0, ζ)": {"ζ = 0": [0, 0, 0, 69, 69, 108, 131, 156, 157, 157, 165, 165, 175, 177, 177, 227, 227, 238, 283, 283, 354, 690, 690, 690, 690, 863, 873, 1101, 1103, 1411, 1411, 1432, 1432], "ζ = 3/4*": [31, 31, 61, 73, 73, 109, 134, 153, 153, 154, 160, 165, 165, 171, 171, 234, 234, 239, 281, 281, 355, 688, 688, 691, 691, 862, 873, 1101, 1103, 1413, 1413, 1430, 1430], "ζ = 3/2": [59, 59, 65, 65, 107, 115, 123, 138, 151, 154, 154, 154, 154, 170, 170, 240, 241, 241, 278, 278, 356, 687, 687, 692, 692, 862, 873, 1101, 1102, 1415, 1415, 1427, 1427]}}, "density_of_states": {"bin_width_cm-1": 100, "percent_of_modes": [10, 36, 14, 3, 0, 0, 12, 0, 6, 0, 5, 1, 0, 0, 10, 2]}, "mean_frequency_cm-1": 488, "mean_frequency_by_element_cm-1": {"K": 132, "Ca": 236, "C": 1001, "O": 478}, "debye_temperature_of_the_mean_frequency_K": 936, "widest_gap_cm-1": 319, "branch_groups": [{"branches": 21, "range_cm-1": [0, 367], "kinetic_energy_percent": {"O": 52, "K": 29, "Ca": 14}}, {"branches": 4, "range_cm-1": [686, 698], "kinetic_energy_percent": {"O": 91}}, {"branches": 1, "range_cm-1": [852, 863], "kinetic_energy_percent": {"C": 79, "O": 21}}, {"branches": 1, "range_cm-1": [871, 873], "kinetic_energy_percent": {"C": 79, "O": 21}}, {"branches": 2, "range_cm-1": [1096, 1103], "kinetic_energy_percent": {"O": 100}}, {"branches": 4, "range_cm-1": [1399, 1558], "kinetic_energy_percent": {"C": 73, "O": 27}}], "zero_point_energy_meV_per_atom": 90.7, "vibrational_free_energy_meV_per_atom": {"50 K": 90, "100 K": 88, "200 K": 77, "298 K": 58, "600 K": -31, "1000 K": -201}, "vibrational_entropy_J_per_K_mol_atoms": {"50 K": 1.8, "100 K": 6.6, "200 K": 15.1, "298 K": 21.4, "600 K": 34.8, "1000 K": 46.2}, "isochoric_heat_capacity_J_per_K_mol_atoms": {"50 K": 4.2, "100 K": 9.8, "200 K": 14.5, "298 K": 16.9, "600 K": 21.2, "1000 K": 23.3}, "isochoric_specific_heat_at_298_K_J_per_g_K": 0.781, "mean_on_site_force_constant_N_per_m": {"K": 45, "Ca": 153, "C": 881, "O": 375}, "rms_displacement_along_one_axis_at_298_K_Å": {"K": 0.128, "Ca": 0.093, "C": 0.097, "O": 0.127}, "rms_displacement_along_one_axis_at_0_K_Å": {"K": 0.061, "Ca": 0.048, "C": 0.054, "O": 0.068}, "rms_displacement_by_axis_at_298_K_Å": {"K": {"c": 0.154, "perpendicular to c": 0.113}, "Ca": {"c": 0.107, "perpendicular to c": 0.085}, "C": {"c": 0.104, "perpendicular to c": 0.093}, "O": {"c": 0.156, "perpendicular to c": 0.11}}}, "measured": ["Measured: highest zone-centre phonon 1401 cm⁻¹ (Raman spectroscopy)."], "structure": {"cell": {"a": 5.381, "c": 17.994}, "sites": [["K", "6c", 0, 0, 0.2088], ["Ca", "3a", 0, 0, 0], ["C", "6c", 0, 0, 0.4125], ["O", "18h", 0.1382, 0.8618, 0.5871]], "relaxed_in": "r²SCAN", "starting_structure": "a measured one from the Crystallography Open Database"}, "ground_state": {"method": "r²SCAN", "program": "dft", "energy_above_hull_meV_per_atom": 0, "magnetic_order": "none"}, "notes_on_the_results": {"notes": ["The zone's boundary is listed only where a wave doubles the cell. The softest mode there has 48% of its kinetic energy on O, 22% on Ca, 18% on K and 12% on C, and moves the atoms mostly perpendicular to c."]}, "run_times": {"this_property": ["r²SCAN single point, 13 runs (11 atoms, 128 k-points): 9 to 17 s each on 4 vCPUs (AMD EPYC), summing to 3.4 min.", "r²SCAN single point, 27 runs (22 atoms, 64 k-points): 8 to 13 s each on 16 vCPUs (AMD EPYC), summing to 4.7 min.", "r²SCAN DFPT permittivity and Born charges with their ground state (11 atoms, 108 k-points, further k-points of its own for the field's response): 9 s on 16 vCPUs (AMD EPYC).", "phonopy, phonon spectrum and thermal properties from given force constants (11 atoms): 9 s on 4 vCPUs (Intel Xeon).", "phonopy, phonon density of states from given force constants (11 atoms): 4 s on 4 vCPUs (Intel Xeon).", "phonopy, phonon dispersion from given force constants (11 atoms): 2 s on 4 vCPUs (Intel Xeon).", "Together these used 92 vCPU-minutes."]}}